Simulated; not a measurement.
{"formula": "Cs3NaPt2(CN)8·3H2O", "space_group": "C2/c", "property": "surface energy and band edges", "of": {"face": "(1 1 0)", "terminations": ["H (out of CNH), with HO (out of CsCNHO) at 0.39 Å, N at 1.18 Å, Na at 1.26 Å and CN at 1.78 Å beneath it as cut", "N, with CN at 0.60 Å, H at 0.80 Å, CsCN (out of CsCNHO) at 1.04 Å, CN (out of CNH) at 1.26 Å and PtCH at 1.45 Å beneath it as cut"]}, "method": {"name": "r²SCAN+rVV10 on a slab", "program": "dft"}, "notes": ["The cut isn't flat, but goes round some atoms.", "The slab's two sides differ, so its energy and stress are their means, and any pair of numbers is in the order of the terminations.", "The slab is bare and stoichiometric. A learned potential (PET-OMat) chose its cut.", "The values leave out spin–orbit coupling.", "The remaining notes are on the crystal's structure and ground state.", "In our tests on compounds of Rh, Ir, Pd, Pt or Au with oxygen or a halogen, the gap in r²SCAN+rVV10 was typically 30 to 50% narrower than HSE06's, which may itself be too wide.", "With spin–orbit coupling a gap in r²SCAN+rVV10 is usually too narrow, so it needn't be nearer the real one than the gap without."], "caution": "Some of these results are doubtful; see the notes after them.", "structure": {"cell": {"a": 17.391, "b": 6.99, "c": 18.188, "beta": 118.66}, "sites": [["Cs", "4e", 0, 0.6728, 0.25], ["Cs", "8f", 0.1118, 0.2657, 0.4826], ["Na", "4c", 0.25, 0.25, 0], ["Pt", "8f", 0.2348, 0.0181, 0.7427], ["C", "8f", 0.1096, 0.0297, 0.6574], ["C", "8f", 0.1414, 0.4786, 0.1696], ["C", "8f", 0.1973, 0.0171, 0.8295], ["C", "8f", 0.2264, 0.4858, 0.3431], ["O", "4e", 0, 0.2459, 0.25], ["O", "8f", 0.1157, 0.261, 0.9983], ["N", "8f", 0.0354, 0.0484, 0.6107], ["N", "8f", 0.069, 0.4729, 0.1164], ["N", "8f", 0.1734, 0.017, 0.8794], ["N", "8f", 0.2019, 0.4913, 0.3924], ["H", "8f", 0.0504, 0.1628, 0.2697], ["H", "8f", 0.0634, 0.191, 0.959], ["H", "8f", 0.103, 0.3016, 0.0423]], "relaxed_in": "r²SCAN+rVV10", "starting_structure": "a measured one from the Crystallography Open Database", "slab": {"atoms": 186, "thickness_A": 19.1, "surface_cell": {"a": 9.37, "b": 16.34, "gamma": 85.5}}}, "values": {"mean_surface_energy_J_per_m2": null, "ionisation_energy_eV": null, "electron_affinity_eV": null}, "ground_state": {"method": "r²SCAN+rVV10", "program": "dft", "energy_above_hull_meV_per_atom": 98, "magnetic_order": "none"}, "notes_on_the_results": {"notes": ["As cut, the slab seems to have an electric field inside, from a polar cut or from charge that passes between its sides, and it wasn't relaxed. Another termination of this face needn't have one. Such a field tilts a slab's levels, and makes its energy depend on its thickness. So its figures are unreliable, and none is given as a value.", "The cut breaks 7.9 Cs–N (3.18 to 3.54 Å), 2.6 Cs–C (3.54 to 3.60 Å), 1.3 Na–N (2.50 to 2.54 Å) and 0.7 Cs–O (3.32 Å) bonds per nm², besides 2.0 Cs–O (3.69 Å) contacts and 2.6 H···N (1.86 to 2.09 Å) hydrogen bonds, for the two new faces together.", "The remaining notes are on the crystal's structure and ground state.", "Its volume ends 5% smaller than in the measured structure from which it began.", "The ground state's band edges weren't searched for again with spin–orbit coupling, so its gap with that may be too wide."], "on_the_method": {"known_error": "None applies, since it gives no value."}}, "run_times": {"this_property": ["The learned potential PET-OMat, first guess at the structure, which DFT may not use (62 atoms): 21 s on 4 vCPUs (AMD EPYC).", "The learned potential PET-OMat, screening and relaxations of candidate slabs, 6 runs: from 10 s (at most 128 atoms) to 29 min (at most 128 atoms, 10 faces) on 16 vCPUs, summing to 69 min.", "r²SCAN+rVV10 single point, 22 runs: from 13 s (62 atoms, 24 k-points) to 4.2 min (310 atoms, 4 k-points, cell with vacuum) on 16 vCPUs, summing to 39 min.", "r²SCAN+rVV10 relaxation in a fixed cell, 10 runs (cell with vacuum): from 49 s (124 atoms, 3 k-points, 9 steps) to 2.5 min (186 atoms, 2 k-points, 7 steps) on 16 vCPUs, summing to 15 min.", "r²SCAN+rVV10 single point with band energies, 5 runs: from 8 s (62 atoms, 15 k-points, bands at 1 k-point) to 12 min (310 atoms, 4 k-points, bands at 10 k-points, cell with vacuum) on 16 vCPUs, summing to 27 min.", "HSE06 single point with band energies (62 atoms, 9 k-points, bands at 1 k-point): 28 s on 32 vCPUs (Intel Xeon).", "HSE06 single point, 4 runs (cell with vacuum): from 2.1 min (124 atoms, 2 k-points) to 2.4 min (186 atoms, 1 k-point) on 16 vCPUs (AMD EPYC), summing to 9.1 min.", "Together these used 43 vCPU-hours.", "These runs were for 8 cuts of its faces together."]}}